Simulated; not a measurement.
{"property": "adsorption energy", "adsorbate": "Ti(OiPr)4", "adsorbate_name": "tetraisopropoxotitanium", "adsorbate_formula": "C12H28O4Ti", "surface": "bare rutile TiO₂(110)", "series": ["Adsorption of compounds of Ti on bare rutile TiO₂(110), changing the ligands", "Adsorption of Ti(OiPr)4 on rutile TiO₂(110), changing how the surface is ended"], "definition": "The energy of the slab with one adsorbate, less those of the relaxed clean slab and the free adsorbate, so that a negative one means binding. It has no zero-point, thermal or spin–orbit term.", "method": "Plane-wave PAW DFT, with a dipole correction and Gaussian smearing of 0.01 eV, extrapolated to none. r²SCAN+rVV10 relaxed the slabs at a cutoff of 570 eV with a shifted 2×2 mesh. rev-vdW-DF2, RPBE-D3, HSE06-D3 and ωB97M-V are self-consistent single points on those structures, at 510 eV (570 for ωB97M-V). D3 is the dftd3 library's, with zero damping for RPBE and Becke–Johnson damping for HSE06. The free adsorbate is in a box, at Γ, relaxed from a conformer that the learned potential OrbMol chose. The DFT code's cutoffs are the middle of a smooth edge, and its single points have its search for lower electronic states. The slab's runs have no spin, and that with the adsorbate was tested for a magnetic state.", "slab": "The slab was cut from the bulk crystal, with 3 trilayers, of which the lowest is held. Its back has split water, which stands in for the crystal below. Its pattern was then repeated in a wider cell. Its cell has 104 O, 16 H and 48 Ti, and one adsorbate on one side, which is 0.65 per nm².", "search": "The learned potential PET-MAD with D3 and another learned potential proposed poses from 240 starts and 48 further moves. DFT took a few steps in 13 trials, and went on to relax 7. The search was for the whole molecule, and didn't look for its reactions, whose products may lie much lower. Starts were put in contact, so a barrier may lie between the gas and a structure here.", "known_errors": "Against 25 measured energies of small molecules on bare MgO, TiO₂ and ZnO, r²SCAN+rVV10 passed our check. It missed them by 0.12 eV on average (20% of their mean), always binding too strongly, and changes between like cases by 0.08 eV (23%). The other methods' errors in the energies were 9% in rev-vdW-DF2, 17% in RPBE-D3, 24% in HSE06-D3 and 19% in ωB97M-V. None of those adsorbates had Ti, so this case counts as unchecked. In 76 adsorptions of molecules on silicon and, less often, its oxide and nitride, mostly weak ones, the mean differences from our values corrected to CCSD(T) were 8% (0.05 eV) for r²SCAN+rVV10, 10% for rev-vdW-DF2, 12% for ωB97M-V, 15% for RPBE-D3 and 17% for HSE06-D3. In 70 random cases, two searches that were at least as thorough as this one differed by over 0.05 eV in five (by up to 1.2 eV, or about 50%), and in a sixth only one of them found a minimum with the molecule whole. So a lower structure is missed in a few per cent or more. In 25 cases, 1.3 to 2 times the area moved the energy by 0.02 eV on average (1%), and 0.19 at most. In 27 cases on nine crystalline faces, a slab half as thick again moved it by 0.01 eV on average (1%) and 0.08 at most, but on rutile TiO₂(110) the thickness moved it by up to 0.3 eV (12%).", "notes": ["Binding on this face swings with the number of layers. On the bare slab, split water is bound about 0.1 eV (8%) more strongly than the mean for six and seven layers, and NH₃ within 2% of it. The slab's highest filled level lies in its lower half, about 0.3 eV inside the upper half's gap."], "adsorption_energy_eV": {"r²SCAN+rVV10": -2.67, "rev-vdW-DF2": -2.17, "RPBE-D3": -2.17, "HSE06-D3": -2.86, "ωB97M-V": -2.83}, "agreement": "The 5 functionals agree on the sign. They span 0.69 eV, or 26% of r²SCAN+rVV10's value.", "lower_product_from_another_start": {"about": "So in r²SCAN+rVV10 the whole adsorbate is at best metastable. The barrier to this wasn't calculated and may be high, and other products may lie lower.", "binding": "It is split into C9H21O3Ti (bonded to the surface's O and Ti) and C3H7O (bonded to the surface's Ti). Within the adsorbate 1 Ti–O bond opened.", "energy_from_the_same_zero_eV": {"r²SCAN+rVV10": -3.27, "rev-vdW-DF2": -2.79, "RPBE-D3": -2.82, "HSE06-D3": -3.65, "ωB97M-V": -3.5}}, "log10_of_the_desorption_rate_per_s": {"about": "Only an estimate, which takes the binding energy for the barrier. Its prefactor of 1e16 per second is assumed, and could be off by two or three powers of ten. Each 0.1 eV of error in the energy is about another, and r²SCAN+rVV10 mostly binds too strongly, so the true rate is probably higher, and may lie outside the range. A reaction may come first.", "150 °C": {"r²SCAN+rVV10": -16, "range_over_the_functionals": [-18, -10]}, "300 °C": {"r²SCAN+rVV10": -7, "range_over_the_functionals": [-9, -3]}}, "in_r²SCAN+rVV10": {"geometry": {"about": "A bond here is a distance within 0.4 Å of the sum of two covalent radii, or 0.3 Å with H.", "binding": "2 of its O are each bonded to 1 Ti of the surface; its Ti is bonded to 1 O of the surface.", "bonds_to_the_surface": {"adsorbate O (which had bonds to 1 C and 1 Ti) to surface Ti (which had bonds to 5 O)": {"ang": [2.13, 2.14], "bond_index_ICOBI": [0.36, 0.36]}, "adsorbate Ti (which had bonds to 4 O) to surface O (which had bonds to 3 Ti)": {"ang": [2.64], "bond_index_ICOBI": [0.1]}}, "height_of_its_lowest_O_over_the_outermost_O_ang": 0.88, "its_most_changed_bonds_free_and_adsorbed_ang": {"Ti–O": [[1.806, 1.913], [1.814, 1.918], [1.801, 1.748], [1.796, 1.773]], "C–O": [[1.413, 1.457], [1.413, 1.452], [1.412, 1.424], [1.41, 1.421]]}, "largest_move_in_the_slab_but_for_H_ang": {"O": 0.19}, "shortest_distance_to_its_periodic_images_ang": 5.34}, "parts_of_the_energy_eV": {"straining_the_slab": 0.71, "straining_the_adsorbate": 0.68, "between_its_periodic_images_without_the_slab": -0.01, "joining_the_two_in_those_shapes": -4.05}, "rVV10's_term_within_the_whole_eV": -1.13, "bader_charges_e": {"net_on_the_adsorbate's_atoms": 0.2, "at_its_closest_bonds_before_and_after": {"adsorbate O (which had bonds to 1 C and 1 Ti)": [-1.16, -1.17], "surface Ti (which had bonds to 5 O)": [2.33, 2.37], "adsorbate Ti (which had bonds to 4 O)": [2.27, 2.27], "surface O (which had bonds to 3 Ti)": [-1.21, -1.25]}}, "dipole_of_the_free_adsorbate_debye": 1.78, "shift_of_the_vacuum_level_on_adsorption_eV": -1.56, "other_relaxed_structures": [{"binding": "2 of its O are each bonded to 1 Ti of the surface; its Ti is bonded to 1 O of the surface.", "closest_bonds": ["adsorbate O (which had bonds to 1 C and 1 Ti) to surface Ti (which had bonds to 5 O), 2.12 Å", "adsorbate O (which had bonds to 1 C and 1 Ti) to surface Ti (which had bonds to 5 O), 2.13 Å"], "energy_from_the_same_zero_eV": -2.59}, {"binding": "2 of its O are each bonded to 1 Ti of the surface.", "closest_bonds": ["adsorbate O (which had bonds to 1 C and 1 Ti) to surface Ti (which had bonds to 5 O), 2.16 Å", "adsorbate O (which had bonds to 1 C and 1 Ti) to surface Ti (which had bonds to 5 O), 2.16 Å"], "energy_from_the_same_zero_eV": -2.54}], "structure": {"about": "In Å, from the slab's nearest atom, with z along the outward normal.", "cell_ang": [[13.466, 0.0, 0.0], [-6.241, 11.364, 0.0], [0.0, 0.0, 34.0]], "adsorbate": ["Ti -1.65 -0.15 2.92", "C -2.23 -0.54 6.56", "C -0.94 -0.90 5.83", "C -0.36 -2.22 6.28", "O -1.17 -0.94 4.43", "H -2.65 0.39 6.17", "H -2.97 -1.34 6.44", "H -2.03 -0.41 7.62", "H -0.21 -0.10 6.01", "H -1.09 -3.02 6.16", "H 0.52 -2.48 5.70", "H -0.09 -2.17 7.34", "C -4.52 2.16 4.42", "C -3.15 2.48 3.87", "C -2.28 3.27 4.83", "O -2.48 1.28 3.50", "H -5.10 1.60 3.69", "H -4.45 1.58 5.34", "H -5.04 3.09 4.64", "H -3.26 3.05 2.94", "H -1.33 3.53 4.36", "H -2.79 4.20 5.10", "H -2.08 2.70 5.74", "C -4.69 -1.38 3.62", "C -3.75 -2.29 2.85", "C -3.10 -3.35 3.71", "O -2.77 -1.49 2.13", "H -5.46 -1.98 4.10", "H -4.15 -0.83 4.40", "H -5.17 -0.66 2.96", "H -4.33 -2.81 2.08", "H -2.65 -2.90 4.59", "H -2.34 -3.88 3.14", "H -3.86 -4.06 4.02", "C 1.90 -0.52 3.63", "C 1.24 0.60 2.85", "C 0.89 1.81 3.69", "O 0.07 0.13 2.13", "H 2.90 -0.21 3.91", "H 1.97 -1.42 3.03", "H 1.33 -0.74 4.53", "H 1.95 0.92 2.08", "H 1.79 2.20 4.16", "H 0.44 2.59 3.08", "H 0.19 1.53 4.49"], "nearest_atoms_of_the_slab": ["Ti 0.00 0.00 0.00", "Ti -2.64 -1.47 0.00", "O -3.35 -3.24 0.04", "O 1.52 -2.82 1.24", "O -1.08 -4.24 1.24", "O 1.88 -0.36 0.06", "O -1.59 2.85 1.23", "O -6.77 0.01 1.25", "Ti 2.55 1.44 -0.22", "Ti -5.23 -2.83 -0.22", "O 0.98 4.26 1.25", "O -4.20 1.42 1.23", "O 0.70 1.82 0.06", "O -1.92 0.34 0.34", "O -4.56 -1.07 0.08", "O 4.10 -1.41 1.25", "O -3.65 -5.66 1.25", "O -0.73 -1.80 0.06", "Ti -2.89 2.13 0.15", "O -3.86 3.90 0.16", "Ti 2.83 -2.14 0.16", "O -5.93 -4.62 0.14", "Ti -5.48 0.71 0.15", "O 4.44 1.07 0.14", "Ti -0.30 3.56 0.15", "Ti -2.35 -4.99 0.16", "O 3.26 3.21 0.14", "O -7.11 -2.48 0.14"]}}, "orbital_levels_from_the_vacuum_eV": {"about": "A thin slab's edges differ from a thick crystal's, and may be those of either face. An empty level within 1.2 eV of the vacuum is left out.", "r²SCAN+rVV10": {"clean_slab_over_the_whole_zone": {"highest_filled": -7.53, "lowest_empty": -5.3}, "free_adsorbate": {"highest_filled": -6.15, "lowest_empty": -1.46}, "clean_slab_on_the_mesh": {"highest_filled": -7.58, "lowest_empty": -5.2}, "with_the_adsorbate_on_the_mesh": {"highest_filled": -6.02, "lowest_empty": -3.63, "shares_of_those_on_the_adsorbate": [0.0, 0.0]}}, "HSE06": {"clean_slab_over_the_whole_zone": {"highest_filled": -8.26, "lowest_empty": -4.88}, "free_adsorbate": {"highest_filled": -6.95}, "clean_slab_on_the_mesh": {"highest_filled": -8.32, "lowest_empty": -4.79}, "with_the_adsorbate_on_the_mesh": {"highest_filled": -6.79, "lowest_empty": -3.25, "shares_of_those_on_the_adsorbate": [0.0, 0.0]}}}, "runs_below": "They are those on the slab with its adsorbate, and any that ran out of memory. The references' had like inputs, and are left out with their warnings. The first steps were stopped after six on purpose, which the DFT code can call a failure.", "run_times": ["relaxations with a learned potential, and not DFT (213 atoms): 77 s on one shared H100.", "search for poses with the learned potential PET-MAD-S 1.6.0 and D3 (213 atoms): 4,074 s on 16 vCPUs (Intel Xeon).", "run in the DFT code that needed more memory, 11 runs: 149 to 811 s each on 8 vCPUs (AMD EPYC, Intel Xeon).", "r²SCAN+rVV10 first steps from several poses in the DFT code, 4 runs (213 atoms): 715 to 2,131 s each on 16 vCPUs (AMD EPYC, Intel Xeon).", "r²SCAN+rVV10 relaxation, 7 runs (213 atoms): 850 to 3,343 s each on 16 vCPUs (AMD EPYC, Intel Xeon).", "r²SCAN+rVV10 single point, 4 runs (213 atoms): 460 to 1,048 s each on 32 vCPUs (AMD EPYC, Intel Xeon).", "rev-vdW-DF2 and RPBE single points, 2 runs (213 atoms): 141 to 154 s each on 16 vCPUs (AMD EPYC).", "run in the DFT code that needed more memory, 7 runs: 713 to 2,873 s each on 16 vCPUs (AMD EPYC, Intel Xeon).", "HSE06 single point, 2 runs (213 atoms): 844 to 3,430 s each on 32 vCPUs (AMD EPYC, Intel Xeon).", "run in the DFT code that needed more memory, 2 runs: 4,176 to 4,378 s each on 32 vCPUs (AMD EPYC).", "ωB97M-V single point, 2 runs (213 atoms): 3,060 to 8,104 s each on 60 vCPUs (AMD EPYC, Intel Xeon)."]}